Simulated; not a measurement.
{"formula": "GaSb", "space_group": "F-43m", "property": "the optical frequencies, with the atoms that move in each", "method": {"name": "lattice dynamics at Γ, starting from the crystal as relaxed in optB86b-vdW", "program": "VASP 6.6.1", "run_in": "optB86b-vdW", "as_run": ["VASP calculated the vibrations at Γ from displacements in optB86b-vdW, for the relaxed crystal."], "in_general": "The harmonic frequencies at the zone centre of the primitive cell are calculated in the ground state's own method and magnetic order, for a metal or an insulator. They leave out the longitudinal shift, anharmonicity and the rest of the zone, so they can't show that a crystal is stable. Against 15 or more crystals' measurements, r²SCAN's and HSE06's highest frequency was typically 2 or 3% off, more if soft. Our DFT code gives the force constants, or VASP the forces on displaced atoms, from which our own scripts take them. The scripts impose the crystal's symmetry and the acoustic sum rule, and find the modes."}, "notes": ["VASP calculated the vibrations at Γ from displacements in optB86b-vdW, for the relaxed crystal."], "structure": {"cell": {"a": 6.164}, "sites": [["Ga", "4a", 0, 0, 0], ["Sb", "4c", 0.25, 0.25, 0.25]], "relaxed_in": "optB86b-vdW", "starting_structure": "a calculated one from the Materials Project"}, "values": {"lowest_optical_vibration_at_Γ_in_cm⁻¹": 214, "highest_vibration_at_Γ_without_the_longitudinal_shift_in_cm⁻¹": 214}, "notes_on_the_results": {"notes": ["Optical vibrations at Γ in cm⁻¹: 214 (×3). Its kinetic energy is 64% Ga and 36% Sb.", "Each element's frequency in cm⁻¹, if one of its atoms moved in every primitive cell, all in step, with the other atoms held, as a root mean square over sites and directions: Ga 171 and Sb 129. The root mean square of all the frequencies at Γ, with the three acoustic ones as zero, is 152 cm⁻¹."]}, "run_times": {"this_calculation": ["VASP, optB86b-vdW forces in one displaced cell for Γ phonons, 2 runs (2 atoms, 15×15×15 k-mesh): 2.0 to 2.4 min each on 16 vCPUs (AMD EPYC)."]}}